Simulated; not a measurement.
{"formula": "NaSrI3", "space_group": "P-6", "property": "relaxed structure and formation energy", "method": {"name": "r²SCAN+rVV10", "program": "our DFT code"}, "notes": ["A learned potential took the relaxation's first steps, and DFT finished it. No distortion of lower symmetry was looked for, except any that an order of spins or orbitals brings, so the crystal may be unstable against one.", "The values with spin–orbit coupling rest on a further run, with no atom moved. All the others leave it out. In our tests on six compounds, our DFT code and VASP differed by 0.01 eV per atom on average in the coupling's effect on the formation energy.", "The hull is built from a list of measured and predicted phases of these elements, in the same method. Most of those were relaxed by a learned potential and then loosely by DFT, which in a few left the potential's cell as it was.", "The formation energy is relative to bcc Na, fcc Sr (ferromagnetic in r²SCAN+rVV10, unlike the real metal; the moments lower that metal by about 8 meV per Sr atom) and solid I₂.", "The gap of a halide in r²SCAN+rVV10 is typically 25 to 35% too narrow, by our tests.", "With spin–orbit coupling a gap in r²SCAN+rVV10 is usually too narrow, so it needn't be nearer the real one than the gap without."], "caution": "Some of these results are doubtful; see the notes after them.", "structure": {"cell": {"a": 7.636, "c": 4.225}, "sites": [["Na", "1a", 0, 0, 0], ["Sr", "1c", "1/3", "2/3", 0], ["I", "3k", 0.0096, 0.3307, 0.5]], "relaxed_in": "r²SCAN+rVV10", "before_relaxation": {"source": "a calculated one from the Alexandria database", "space_group": "P-6", "cell": {"a": 8.369, "c": 4.342}, "sites": [["Na", "1a", 0, 0, 0], ["Sr", "1c", "1/3", "2/3", 0], ["I", "3k", 0.0786, 0.3344, 0.5]]}}, "values": {"formation_energy_eV_per_atom": -1.652, "energy_above_hull_meV_per_atom": 104, "cohesive_energy_eV_per_atom": 3.14, "band_gap_eV": 3.99, "gap_is_direct": false, "least_direct_gap_eV": 4.18, "density_g_per_cm3": 3.82, "volume_Å3_per_atom": 42.68, "magnetic_order": "none", "formation_energy_with_spin_orbit_eV_per_atom": -1.635, "band_gap_with_spin_orbit_eV": 3.67, "least_direct_gap_with_spin_orbit_eV": 3.95, "dimensions_of_bonding": 3, "is_polar": false, "nearest_neighbours_Å": {"Na–I": 3.27, "Sr–I": 3.29}, "neighbours": {"Na": "6 I at 3.27 Å [NaI₆ trigonal prism]", "Sr": "6 I at 3.29 Å [SrI₆ trigonal prism]", "I": "2 Na at 3.27 Å and 2 Sr at 3.29 Å"}, "lowest_mixture_of_other_formulas": [{"formula": "SrI2", "space_group": "Pnma", "share_of_atoms": 0.6, "formation_energy_eV_per_atom": -1.944, "structure_is_from": "the Materials Project"}, {"formula": "NaI", "space_group": "Fm-3m", "share_of_atoms": 0.4, "formation_energy_eV_per_atom": -1.472, "structure_is_from": "the Materials Project"}], "energy_above_that_mixture_meV_per_atom": 104}, "notes_on_the_results": {"notes": ["The crystal's relaxation moved far from the starting structure.", "Through its 6 I, Na shares faces with 2 Na, edges with 3 Sr, and corners with 6 Sr. Through its 6 I, Sr shares faces with 2 Sr, edges with 3 Na, and corners with 6 Na.", "Another structure of this formula, one built by analogy with a form of KSrI₃, in space group Cmcm, lies 63 meV per atom below the crystal. That structure has a formation energy of −1.714 eV per atom and 40.0 Å³ per atom, and is listed with 10 atoms in its primitive cell. On its own mesh of k-points, that structure's gap is 4.0 eV in r²SCAN+rVV10.", "No moments survive from a start with parallel spins.", "The band gap is indirect, from A to K. The least direct gap lies at K."], "on_the_method": {"known_error": "On compounds with a large volume per atom in our tests, it missed measured formation enthalpies by 0.06 eV per atom and volumes by 1.7% on average. Its competing phases and elements may have used any of our builds. Put on one zero, their energies agreed within 0.13 meV per atom in nine of ten, but about one magnetic run in fifty ended in another state."}}, "run_times": {"relaxation_and_ground_state": ["The learned potential PET-MAD, first guess at the structure, which DFT may not use (5 atoms): 9 s on 4 vCPUs (AMD EPYC).", "Our DFT code, r²SCAN+rVV10 single point, 2 runs (5 atoms): 5 s (45 k-points) and 13 s (54 k-points, spin-polarised) on 4 vCPUs.", "Our DFT code, r²SCAN+rVV10 relaxation, 2 runs (5 atoms, 54 k-points): 10 s (2 steps) and 25 s (8 steps) on 4 vCPUs (Intel Xeon).", "Our DFT code, r²SCAN+rVV10 relaxation (5 atoms, 225 k-points, 2 steps): 12 s on 16 vCPUs (Intel Xeon).", "Our DFT code, r²SCAN+rVV10 single point with band energies, 2 runs (5 atoms, 54 k-points): 6 s (bands at 11 k-points) and 10 s (bands at 49 k-points) on 4 vCPUs (AMD EPYC).", "Our DFT code, r²SCAN+rVV10+SOC single point with band energies (5 atoms, 45 k-points, bands at 9 k-points): 15 s on 4 vCPUs (Intel Xeon).", "Our DFT code, r²SCAN+rVV10+SOC single point with band energies (5 atoms, 45 k-points, with a search for the band edges over many further k-points): 7 s on 16 vCPUs (Intel Xeon).", "Together these used 11 vCPU-minutes."]}}